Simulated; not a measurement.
{"formula": "BaZn3F9", "space_group": "P6/mmm", "property": "plasma frequency and Fermi velocity", "method": {"name": "r²SCAN", "program": "The DFT code and BoltzTraP2 26.3.1", "known_error": "In our tests on 28 metals, its plasma frequencies missed the measured ones by 13% in the median and were mostly too high, most of all in the magnets Fe and FeSn, at 1.7 and 2.6 times the measured."}, "notes": ["BoltzTraP2 interpolated the bands from 108 irreducible k-points. The sums over the Fermi surface are at 300 K, without spin–orbit coupling. The plasma frequency is Drude's, unscreened. All electrons are taken to have one mean free path λ, which isn't calculated. Correlations that make electrons heavier are left out.", "These are the figures of the magnetic order that is given, and can change much with that order.", "The remaining notes are on the crystal's structure and ground state.", "Without a U, r²SCAN can turn an insulating oxide or halide with moments into a metal.", "r²SCAN can give a metal moments that are too large, or that the real one lacks, and can choose the wrong order."], "caution": "The crystal's structure or ground state is in some doubt; see the notes after the results.", "structure": {"cell": {"a": 7.319, "c": 3.859}, "sites": [["Ba", "1a", 0, 0, 0], ["Zn", "3g", 0.5, 0, 0.5], ["F", "3f", 0.5, 0, 0], ["F", "6m", 0.1907, 0.3814, 0.5]], "relaxed_in": "r²SCAN", "starting_structure": "a calculated one from the Alexandria database"}, "values": {"plasma_frequency_eV": 1.88, "rms_fermi_velocity_1e5_m_per_s": 2.28, "resistivity_times_mean_free_path_1e-16_ohm_m2": 35.4, "lowest_plasma_frequency_eV": 1.42, "highest_plasma_frequency_eV": 2.56, "resistivity_times_mean_free_path_along_best_axis_1e-16_ohm_m2": 19.3, "resistivity_times_mean_free_path_along_worst_axis_1e-16_ohm_m2": 60.9, "spin_polarisation_of_current_percent": -67}, "ground_state": {"method": "r²SCAN", "program": "dft", "energy_above_hull_meV_per_atom": 100, "magnetic_order": "ferromagnetic", "kind_of_order_is_decided_in_this_method": false}, "notes_on_the_results": {"notes": ["The plasma frequency is 1.42 eV in the ab plane and 2.56 along c, with a root mean square of 1.88.", "The resistivity times λ is 60.9 × 10⁻¹⁶ Ω m² in the ab plane and 19.3 along c, with a harmonic mean of 35.4.", "The mean plasma frequency is 0.76 eV for the majority spin and 1.72 eV for the minority spin, which add in squares. In these sums the two spins have 0.17 and 0.18 states per eV and atom, with root-mean-square velocities of 1.33 and 2.91 × 10⁵ m/s. With one relaxation time, the current's spin polarisation is 67%, in favour of the minority spin.", "The remaining notes are on the crystal's structure and ground state.", "The magnetic order is undecided, since no order with opposed spins was tried.", "The ground state's Fermi level lies about 0.4 eV below a gap of about 4.4 eV, with 1 hole between them for every 13 atoms."]}, "run_times": {"this_property": ["r²SCAN single point with band energies, 3 runs (13 atoms, 637 k-points, spin-polarised): from 9 s (bands at 56 k-points) to 80 s (bands at 320 k-points) on 16 vCPUs, summing to 1.8 min.", "BoltzTraP2, band interpolation and Boltzmann transport, 2 runs (13 atoms, 7 bands): 3 s (56 irreducible k-points) and 3 s (108 irreducible k-points) on 4 vCPUs (AMD EPYC).", "Together these used 29 vCPU-minutes."]}}